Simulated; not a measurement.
{"series": "Knocking Zn, kicked with any ligands of its own, off a rearranged form of amorphous InGaZnO₄ with OH, along the normal, after a modification (added HF)", "what_changes": "the coverage, and with it the site", "about": "These values are gathered from the members' own records, and the series may have further members that aren't given here. A pair of members is compared in the methods that have both. The methods disagree on it if two put it in opposite orders, each by more than any stated margin, and it's otherwise too close to tell if one is within that margin. Signs are counted likewise. A percentage is null where the mean size is within the margin. Agreement between methods doesn't show that they're right.", "quantities": [{"quantity": "the least kick that takes it off, in eV", "methods_and_checks": ["Molecular dynamics in r²SCAN in VASP, on few k-points, with each threshold found to within 3%. Where surfaces are compared, each has one site, chosen for its few bonds to the host, and beside a foreign atom if any is. It needn't be the easiest site. A group's atoms all get the same velocity, and the threshold for a recoil of just one of them could be quite different. A sample was searched again in other functionals. Three thresholds in r²SCAN were checked against electron-beam damage. A threshold's largest part is the energy to free an atom, which was checked by 24 elements' cohesive energies, without zero-point or spin–orbit terms. In r²SCAN those are a mean of 0.36 eV (6%) off, and the differences between elements 0.51 eV (25%), of which 94% have the right sign. The three thresholds meet the marks that were set beforehand, and those differences miss theirs, of 20%. Neither check has a surface of this sort, so it's unchecked."], "members": [{"member": "none: Zn from atom 78, with 4 bonds to O", "note": "ZnO(OH) leaves. Its own record lists doubts.", "r²SCAN": 14.6}, {"member": "1 in the cell, or 0.9 per nm²: Zn from atom 78, with 3 bonds to O", "note": "Zn(OH) leaves. Its own record lists doubts.", "r²SCAN": 13.2}, {"member": "4 in the cell, or 3.4 per nm²: Zn from atom 78, with 4 bonds to F and O", "note": "ZnF(OH) leaves. Its own record lists doubts.", "r²SCAN": 9.97}, {"member": "6 in the cell, or 5.2 per nm²: Zn(OH₂) from atom 78, with 4 bonds to F and O", "note": "ZnF(OH₂) leaves. Its own record lists doubts.", "r²SCAN": 14.1}, {"member": "8 in the cell, or 6.9 per nm²: ZnF from atom 83, with 3 bonds to F and O", "note": "ZnF₂ leaves. Its own record lists doubts.", "r²SCAN": 8.53}]}, {"quantity": "the frozen removal energy, in eV", "methods_and_checks": ["In VASP, on few k-points. The energy to take the kicked atoms far away with every atom frozen, theirs and the slab's, as single points on the r²SCAN structure. The slab and the free atoms are each neutral, and each the lowest that a few starting spins led to. The other methods start from r²SCAN's electronic states, and only rVV10 has long-range dispersion. Nothing relaxes, so it's more than a desorption energy. It can't be measured."], "members": [{"member": "none: Zn from atom 78, with 4 bonds to O", "note": "Its own record lists doubts.", "r²SCAN": 8.35, "r²SCAN+rVV10": 8.55, "PBEsol": 8.04, "RPBE": 6.5, "HSE06": 8.38}, {"member": "1 in the cell, or 0.9 per nm²: Zn from atom 78, with 3 bonds to O", "note": "Its own record lists doubts.", "r²SCAN": 7.93, "r²SCAN+rVV10": 8.15, "PBEsol": 7.69, "RPBE": 6.15, "HSE06": 7.93}, {"member": "4 in the cell, or 3.4 per nm²: Zn from atom 78, with 4 bonds to F and O", "note": "Its own record lists doubts.", "r²SCAN": 8.81, "r²SCAN+rVV10": 9.02, "PBEsol": 8.43, "RPBE": 6.85, "HSE06": 8.88}, {"member": "6 in the cell, or 5.2 per nm²: Zn(OH₂) from atom 78, with 4 bonds to F and O", "note": "Its own record lists doubts.", "r²SCAN": 10.11, "r²SCAN+rVV10": 10.41, "PBEsol": 9.56, "RPBE": 7.9, "HSE06": 10.09}, {"member": "8 in the cell, or 6.9 per nm²: ZnF from atom 83, with 3 bonds to F and O", "note": "Its own record lists doubts.", "r²SCAN": 7.96, "r²SCAN+rVV10": 8.3, "PBEsol": 7.67, "RPBE": 6.01, "HSE06": 7.79}], "agreement": {"margin": 0.1, "all methods": {"on_each_member's_sign": {"agree": 5, "disagree": 0}, "on_each_pair's_order": {"agree": 9, "disagree": 1}}, "r²SCAN+rVV10 against r²SCAN": {"on_each_member's_sign": {"agree": 5, "disagree": 0}, "on_each_pair's_order": {"agree": 9, "disagree": 0, "too_close_to_tell": 1}, "mean_difference": 0.254, "mean_absolute_difference_as_percent_of_the_mean_size": 2.9, "mean_absolute_difference_in_changes_between_members_as_percent_of_their_mean_size": 7.1}, "PBEsol against r²SCAN": {"on_each_member's_sign": {"agree": 5, "disagree": 0}, "on_each_pair's_order": {"agree": 9, "disagree": 0, "too_close_to_tell": 1}, "mean_difference": -0.354, "mean_absolute_difference_as_percent_of_the_mean_size": 4.1, "mean_absolute_difference_in_changes_between_members_as_percent_of_their_mean_size": 13.6}, "RPBE against r²SCAN": {"on_each_member's_sign": {"agree": 5, "disagree": 0}, "on_each_pair's_order": {"agree": 9, "disagree": 0, "too_close_to_tell": 1}, "mean_difference": -1.95, "mean_absolute_difference_as_percent_of_the_mean_size": 22.6, "mean_absolute_difference_in_changes_between_members_as_percent_of_their_mean_size": 18.6}, "HSE06 against r²SCAN": {"on_each_member's_sign": {"agree": 5, "disagree": 0}, "on_each_pair's_order": {"agree": 9, "disagree": 0, "too_close_to_tell": 1}, "mean_difference": -0.018, "mean_absolute_difference_as_percent_of_the_mean_size": 0.7, "mean_absolute_difference_in_changes_between_members_as_percent_of_their_mean_size": 10.2}}}]}